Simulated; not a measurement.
{"formula": "Rb3ZrSe3", "space_group": "C2/m", "property": "spin–orbit splittings at the band edges", "method": {"name": "r²SCAN with spin–orbit coupling", "program": "dft", "known_error": "In our tests on 11 semiconductors with no atom heavier than tellurium, r²SCAN's split-off energies were typically 5% under the measured ones (in Carrier and Wei, arXiv:cond-mat/0403409), while its gaps are usually too narrow, and its spin splittings have had only one test against measurement (Sakano et al., arXiv:1205.3005)."}, "notes": ["The bands, and so the gap, were made self-consistent with spin–orbit coupling, with no atom moved.", "The crystal has an inversion, which with time reversal keeps every level twofold, so no band's spins are split.", "Coordinates of k are in the reciprocal axes of the conventional cell."], "caution": "The crystal's structure or ground state is in some doubt; see the notes after the results.", "structure": {"cell": {"a": 9.155, "b": 13.73, "c": 8.416, "beta": 104.09}, "sites": [["Rb", "4g", 0, 0.1695, 0], ["Rb", "4h", 0, 0.2734, 0.5], ["Rb", "4i", 0.3904, 0, 0.1357], ["Zr", "4i", 0.1563, 0, 0.6394], ["Se", "4i", 0.1175, 0, 0.3193], ["Se", "8j", 0.209, 0.3484, 0.2225]], "relaxed_in": "r²SCAN+rVV10", "starting_structure": "a calculated one from the Alexandria database"}, "values": {"r²SCAN_gap_without_the_coupling_eV": 0.62, "r²SCAN_gap_with_the_coupling_eV": 0.62, "valence_top_at": "zone-boundary point k = (0.5, 0.5, 0)", "conduction_bottom_at": "Γ", "valence_spin_splitting_meV": 0, "valence_spin_splitting_coefficient_α_eV_Å": 0, "conduction_spin_splitting_meV": 0, "conduction_spin_splitting_coefficient_α_eV_Å": 0}, "ground_state": {"method": "r²SCAN+rVV10", "program": "dft", "energy_above_hull_meV_per_atom": 35, "magnetic_order": "none"}, "notes_on_the_results": {"notes": ["Without the coupling, neither edge is a threefold level that lies clear of the other bands, so no split-off energy is given.", "The remaining notes are on the crystal's structure and ground state.", "At its size, the gap in r²SCAN+rVV10 is typically 20 to 40% too narrow, by our tests, and can be under half the real one."]}, "run_times": {"this_property": ["r²SCAN single point (14 atoms, 3×3×3 k-mesh): 15 s on 4 vCPUs (Intel Xeon).", "r²SCAN single point (14 atoms, 84 k-points): 13 s on 16 vCPUs (Intel Xeon).", "r²SCAN single point with band energies, 2 runs (14 atoms, 45 k-points): 9 s (bands at 27 k-points) and 28 s (bands at 101 k-points) on 16 vCPUs (Intel Xeon).", "r²SCAN+SOC single point with band energies (14 atoms, 30 k-points, with a search for the band edges over many further k-points): 43 s on 16 vCPUs (Intel Xeon).", "Together these used 26 vCPU-minutes."]}}